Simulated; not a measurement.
{"property": "energy of a planar fault", "host": "Ge", "host_structure": "diamond-cubic", "fault": "coherent twin boundary on (1 1 1)", "series": ["The coherent twin boundary on (1 1 1) in diamond-cubic crystals", "Planar faults in diamond-cubic Ge"], "definition": "The energy is the excess over the perfect crystal, for each unit of the fault's area.", "method": "r²SCAN, with plane waves and PAW, in a periodic cell of 44 atoms with no vacuum, and two boundaries in its 72 Å. The stacking defines the structure, so none was searched for. The atoms and the cell relaxed along the normal, keeping the threefold symmetry. The plane waves faded out smoothly about a cutoff of 360 eV, with Gaussian smearing of 0.01 eV, and energies are taken to zero width. It was relaxed on 7×7×1 k-points, and its energy is on 12×12×1. The DFT code's search for lower electronic states ran on each final structure, and included magnetic ones. HSE06, PBEsol and LDA repeated it as single points on r²SCAN's structures, at 300, 300 and 300 eV. The structures were scaled by 1.000 for PBEsol and 0.991 for LDA, which brings the pure host to that functional's own volume. HSE06 took the coarser mesh, and its energies add r²SCAN's change from that to the finer one. TASK gave band edges alone. There is no spin–orbit coupling, and no vibration or temperature. Neighbours are listed out to 3.00 Å, or to 1.22 times the nearest one's distance if that is more.", "known_errors": "Against measured intrinsic, I2 and single Shockley faults in 20 semiconductors, the median error was 10% (6 mJ/m²) in r²SCAN, 11% in HSE06, 18% in PBEsol and 29% in LDA. r²SCAN missed by a factor of 1.7 to 4.6 in ZnO, where it was low, and in GaN, InN, BeO, ZnS and ZnSe, where it was high. Other stackings' energies weren't checked. Cells half as long again moved 14 faults' energies by 1.2 mJ/m² (0.5%) on average, and at most by 9 (2.5%).", "fault_energy_mJ_per_m2": {"r2SCAN": 35.4, "HSE06": 31.5, "PBEsol": 31.3, "LDA": 31.7}, "agreement": "The methods agree on the sign. They span 4.1, or 13% of their mean size.", "beyond_DFT": {"about": "The random-phase approximation on r²SCAN's orbitals, in the DFT code, for unrelaxed and evenly spaced layers in a cell of 20 atoms, on 9×9×1 k-points, at 570 eV with screening to 300. The estimate adds its difference from r²SCAN there to r²SCAN's relaxed energy. On 19 measured faults such estimates had a median error of 16% (4 mJ/m²), against about 10% for r²SCAN.", "in_that_cell_mJ_per_m2": {"r2SCAN": 38.6, "RPA": 32.6}, "RPA_estimate_mJ_per_m2": 29.4}, "band_edges": {"about": "These are one-electron levels of the repeated cell, with no exciton. Each shift is from the perfect crystal's edge, aligned by the atoms' potentials midway between faults, and a narrowing over the gap means that the bands overlap. r²SCAN looked for the edges at the crystal's valleys and along lines of the plane's zone, and the other functionals took its best k-points, which are in the cell's first two reciprocal vectors. A share is a level's within 4 Å of a fault's middle, where 18% of the atoms lie. A level that the fault binds weakly or repels depends on the faults' spacing. A shift away from the gap comes from the repetition, and a lone fault has none. Against 12 measured falls of an exciton's energy at stacking faults, HSE06's narrowing had a median error of 23% (0.03 eV). It was within 15% for six of seven faults in 4H-SiC and 78% too large for the (4,1) fault, and 31 to 52% too small in GaN, ZnO and GaAs. Other boundaries' levels weren't checked. Cells half as long again moved five narrowings by 0.02 eV (14%) on average, and more than doubled 3C-SiC's, which is polar.", "HSE06": {"perfect_gap_eV": 0.753, "narrowing_eV": 0.055, "last_filled_level": {"shift_eV": 0.013, "share_near_a_fault": 0.29, "k_in_the_plane": [0.0, 0.0]}, "first_empty_level": {"shift_eV": -0.042, "share_near_a_fault": 0.53, "k_in_the_plane": [0.0, 0.0]}}, "r2SCAN": {"perfect_gap_eV": 0.355, "narrowing_eV": 0.009, "last_filled_level": {"shift_eV": 0.021, "share_near_a_fault": 0.28, "k_in_the_plane": [0.0, 0.0]}, "first_empty_level": {"shift_eV": 0.012, "share_near_a_fault": 0.15, "k_in_the_plane": [0.0, 0.0]}}, "TASK": {"perfect_gap_eV": 0.812, "narrowing_eV": 0.04, "last_filled_level": {"shift_eV": 0.019, "share_near_a_fault": 0.27, "k_in_the_plane": [0.0, 0.0]}, "first_empty_level": {"shift_eV": -0.022, "share_near_a_fault": 0.55, "k_in_the_plane": [0.0, 0.0]}}, "agreement_on_the_narrowing": "A method is within 0.01 of zero, so the sign is unsure. They span 0.046, or 133% of their mean size."}, "at_the_fault_r2SCAN": {"energy_for_each_cell_of_the_plane_meV": 30.8, "area_of_that_cell_ang2": 13.95, "on_the_coarser_mesh_mJ_per_m2": 34.8, "expansion_along_the_normal_ang": 0.01, "before_relaxing_mJ_per_m2": 37.4, "layers_by_cubic_or_hexagonal_stacking": "ccccchcccccccccchccccc", "nearest_inequivalent_atoms": [{"element": "Ge", "height_ang": -5.33, "stacking": "cubic", "neighbours_ang": "4 Ge at 2.458", "bader_charge_e": 0.0}, {"element": "Ge", "height_ang": -4.52, "stacking": "cubic", "neighbours_ang": "4 Ge at 2.457", "bader_charge_e": 0.0}, {"element": "Ge", "height_ang": -2.06, "stacking": "cubic", "neighbours_ang": "4 Ge at 2.458", "bader_charge_e": 0.0}, {"element": "Ge", "height_ang": -1.24, "stacking": "hexagonal", "neighbours_ang": "3 Ge at 2.459, 1 Ge at 2.478", "bader_charge_e": 0.0}]}, "perfect_crystal_r2SCAN": {"space_group": "Fd-3m (227)", "unstrained_cell_to_which_the_indices_refer": {"a_ang": 5.677, "b_ang": 5.677, "c_ang": 5.677, "alpha": 90.0, "beta": 90.0, "gamma": 90.0}, "bulk_modulus_at_fixed_shape_and_sites_GPa": 72, "unstrained_gap_eV": 0.36, "atoms": [{"element": "Ge", "neighbours_ang": "4 Ge at 2.458", "bader_charge_e": 0.0}]}, "structure_r2SCAN": {"space_group": "P6_3/mmc (194)", "cell_ang": [[4.014, 0.0, 0.0], [2.007, 3.476, 0.0], [0.0, 0.0, 72.123]], "atoms_ang": ["Ge 0.000 0.000 -0.011", "Ge 0.000 0.000 2.448", "Ge 4.014 2.317 3.266", "Ge 4.014 2.317 5.725", "Ge 2.007 1.159 6.543", "Ge 2.007 1.159 9.001", "Ge 0.000 0.000 9.819", "Ge 0.000 0.000 12.278", "Ge 4.014 2.317 13.095", "Ge 4.014 2.317 15.550", "Ge 2.007 1.159 16.372", "Ge 2.007 1.159 18.850", "Ge 4.014 2.317 19.672", "Ge 4.014 2.317 22.128", "Ge 0.000 0.000 22.945", "Ge 0.000 0.000 25.403", "Ge 2.007 1.159 26.221", "Ge 2.007 1.159 28.680", "Ge 4.014 2.317 29.498", "Ge 4.014 2.317 31.957", "Ge 0.000 0.000 32.774", "Ge 0.000 0.000 35.233", "Ge 2.007 1.159 36.051", "Ge 2.007 1.159 38.510", "Ge 4.014 2.317 39.327", "Ge 4.014 2.317 41.786", "Ge 0.000 0.000 42.604", "Ge 0.000 0.000 45.063", "Ge 2.007 1.159 45.881", "Ge 2.007 1.159 48.339", "Ge 4.014 2.317 49.156", "Ge 4.014 2.317 51.612", "Ge 0.000 0.000 52.434", "Ge 0.000 0.000 54.912", "Ge 4.014 2.317 55.734", "Ge 4.014 2.317 58.189", "Ge 2.007 1.159 59.006", "Ge 2.007 1.159 61.465", "Ge 0.000 0.000 62.283", "Ge 0.000 0.000 64.741", "Ge 4.014 2.317 65.559", "Ge 4.014 2.317 68.018", "Ge 2.007 1.159 68.836", "Ge 2.007 1.159 71.295"]}, "run_times": ["r²SCAN relaxation of the perfect crystal, in the DFT code (2 atoms): 8 s on 8 vCPUs (AMD EPYC).", "r²SCAN relaxation of a fault, with single points of it and of the perfect crystal, in the DFT code (44 atoms): 237 s on 16 vCPUs (AMD EPYC).", "HSE06 single points on r²SCAN's structures, in the DFT code (44 atoms): 31 s on one H200.", "PBEsol search for the perfect crystal's volume, in the DFT code (2 atoms): 3 s on 8 vCPUs (AMD EPYC).", "PBEsol single points on r²SCAN's structures, in the DFT code (44 atoms): 119 s on 16 vCPUs (AMD EPYC).", "LDA search for the perfect crystal's volume, in the DFT code (2 atoms): 4 s on 8 vCPUs (AMD EPYC).", "LDA single points on r²SCAN's structures, in the DFT code (44 atoms): 107 s on 16 vCPUs (AMD EPYC).", "TASK single points on r²SCAN's structures, in the DFT code (44 atoms): 326 s on 16 vCPUs (AMD EPYC).", "r²SCAN single points with the RPA's energy, on short unrelaxed cells, in the DFT code (20 atoms): 40 s on one H200."]}